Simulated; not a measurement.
{"formula": "Mg3ZrPt2", "space_group": "Pmc2_1", "property": "relaxed structure and formation energy", "method": {"name": "r²SCAN", "program": "our DFT code", "known_error": "On alloys and other crystals with few anions or none in our tests, it missed measured formation enthalpies by 0.05 eV per atom and volumes by 1.5% on average. Its competing phases and elements may have used any of our builds. Put on one zero, their energies agreed within 0.13 meV per atom in nine of ten, but about one magnetic run in fifty ended in another state."}, "notes": ["A learned potential took the relaxation's first steps, and DFT finished it. No distortion of lower symmetry was looked for, except any that an order of spins or orbitals brings, so the crystal may be unstable against one.", "The values with spin–orbit coupling rest on a further run, with no atom moved. All the others leave it out. In our tests on six compounds, our DFT code and VASP differed by 0.01 eV per atom on average in the coupling's effect on the formation energy.", "The hull is built from a list of measured and predicted phases of these elements, in the same method. Most of those were relaxed by a learned potential and then loosely by DFT, which in a few left the potential's cell as it was.", "In our tests the cohesive energies of 22 transition metals missed by 0.4 eV per atom on average, and a compound carries its elements' errors in proportion.", "The states at the Fermi level are averaged over about 0.1 eV.", "A label such as Mg1 counts that element's sites, in the structure's order.", "The formation energy is relative to hcp Mg, ω-Zr (lower in r²SCAN than its usual form) and fcc Pt.", "Our list of phases has no other structure of this formula, so none was compared."], "values": {"formation_energy_eV_per_atom": -0.778, "energy_above_hull_meV_per_atom": 37, "cohesive_energy_eV_per_atom": 4.48, "band_gap_eV": 0.0, "states_at_fermi_level_per_eV_per_atom": 0.5, "unenhanced_sommerfeld_coefficient_mJ_per_K2_per_mol_of_atoms": 1.18, "density_g_per_cm3": 8.22, "volume_Å3_per_atom": 18.66, "magnetic_order": "none", "formation_energy_with_spin_orbit_eV_per_atom": -0.763, "band_gap_with_spin_orbit_eV": 0.0, "states_at_fermi_level_with_spin_orbit_per_eV_per_atom": 0.5, "dimensions_of_bonding": 3, "is_polar": true, "nearest_neighbours_Å": {"Mg–Pt": 2.62, "Zr–Pt": 2.72}, "neighbours": {"Mg1": "5 Pt (2 at 2.80, 1 at 2.88 and 2 at 3.09 Å) and 6 Mg at 3.07 to 3.27 Å", "Mg2": "4 Pt (2 at 2.62, 1 at 2.63 and 1 at 2.69 Å), 4 Mg (2 at 2.93, 1 at 3.14 and 1 at 3.16 Å) and 4 Zr (2 at 3.17 and 2 at 3.33 Å) [distorted cuboctahedron]", "Mg3": "4 Pt (1 at 2.66, 1 at 2.69 and 2 at 2.79 Å), 6 Mg (2 at 2.93, 2 at 3.07 and 2 at 3.27 Å) and 2 Zr at 3.17 and 3.31 Å [distorted cuboctahedron]", "Zr": "5 Pt (1 at 2.72, 2 at 2.78 and 2 at 2.98 Å), 8 Mg at 3.17 to 3.48 Å and 2 Zr at 3.53 Å", "Pt1": "5 Mg at 2.63 to 2.88 Å and 4 Zr (2 at 2.78 and 2 at 2.98 Å)", "Pt2": "8 Mg at 2.62 to 3.09 Å and 1 Zr at 2.72 Å"}, "shortest_distances_of_other_pairs_Å": {"Pt–Pt": 3.7}, "lowest_mixture_of_other_formulas": [{"formula": "Mg3Pt", "space_group": "P6_3cm", "share_of_atoms": 0.667, "formation_energy_eV_per_atom": -0.62, "structure_is_from": "the Materials Project"}, {"formula": "ZrPt", "space_group": "Cmcm", "share_of_atoms": 0.333, "formation_energy_eV_per_atom": -1.207, "structure_is_from": "the Materials Project"}], "energy_above_that_mixture_meV_per_atom": 37}, "structure": {"cell": {"a": 4.19, "b": 8.167, "c": 6.544}, "sites": [["Mg", "2a", 0, 0.0833, 0], ["Mg", "2a", 0, 0.2957, 0.4007], ["Mg", "2b", 0.5, 0.1869, 0.6824], ["Zr", "2b", 0.5, 0.4182, 0.0706], ["Pt", "2a", 0, 0.3937, 0.7925], ["Pt", "2b", 0.5, 0.1297, 0.2774]], "relaxed_in": "r²SCAN", "before_relaxation": {"source": "a calculated one from the Alexandria database", "space_group": "Pmc2_1", "cell": {"a": 4.259, "b": 8.186, "c": 6.535}, "sites": [["Mg", "2a", 0, 0.0841, 0], ["Mg", "2a", 0, 0.2947, 0.3994], ["Mg", "2b", 0.5, 0.1892, 0.6843], ["Zr", "2b", 0.5, 0.4205, 0.0722], ["Pt", "2a", 0, 0.3935, 0.794], ["Pt", "2b", 0.5, 0.1288, 0.277]]}}, "notes_on_the_results": {"notes": ["No lower state came from starting with parallel or opposed spins."]}, "run_times": {"relaxation_and_ground_state": ["The learned potential PET-MAD, first guess at the structure, which DFT may not use (12 atoms): 13 s on 4 vCPUs (Intel Xeon).", "Our DFT code, r²SCAN single point, 7 runs (12 atoms): from 9 s (144 k-points, light settings) to 17 s (144 k-points, spin-polarised, light settings) on 4 vCPUs (AMD EPYC), summing to 91 s.", "Our DFT code, r²SCAN single point, 6 runs: from 10 s (12 atoms, 144 k-points, spin-polarised, light settings) to 47 s (24 atoms, 96 k-points, spin-polarised, light settings) on 16 vCPUs, summing to 3.0 min.", "Our DFT code, r²SCAN relaxation (12 atoms, 168 k-points, 6 steps): 11 s on 16 vCPUs (AMD EPYC).", "Our DFT code, r²SCAN single point with band energies (12 atoms, 200 k-points, bands at 198 k-points): 26 s on 16 vCPUs (Intel Xeon).", "Our DFT code, r²SCAN single point with density of states (12 atoms, 108 k-points, 864-point k-mesh for the density of states): 10 s on 16 vCPUs (AMD EPYC).", "Our DFT code, r²SCAN+SOC single point with density of states (12 atoms, 108 k-points, 864-point k-mesh for the density of states): 77 s on 16 vCPUs (Intel Xeon).", "Together these used 87 vCPU-minutes."]}}